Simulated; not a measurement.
{"formula": "SrCa2(PO4)2", "space_group": "R-3m", "property": "phonon spectrum", "method": {"name": "harmonic phonons by finite displacements in r²SCAN", "program": "Our DFT code for the forces and phonopy 4.13 for the interpolation, with our own scripts for the force constants and sums", "known_error": "In our tests of r²SCAN, 11 of 136 crystals with a measured structure had an imaginary mode, and in 7 crystals whose lowest mode was at 20i to 73i cm⁻¹, VASP's lay within 9 cm⁻¹ of it."}, "notes": ["The force constants are from frozen waves at 4 distinct wavevectors, on a superlattice that is at least 10 Å across.", "The LO–TO splitting is from Born charges and ε∞ found by perturbation theory in our DFT code with r²SCAN.", "The optical frequencies at Γ are without the shift of the longitudinal modes.", "The zone's boundary is listed only where a wave doubles the cell.", "The dispersion's lines are in the reciprocal axes of the conventional cell, and run from Γ up to the wave that doubles the primitive cell. A point with * is interpolated, which is least sure for the lowest branches, and can make a real mode imaginary. At ζ = 0 the longitudinal modes have their shift for that direction.", "A negative frequency is an imaginary one.", "Wavevectors q are in the reciprocal axes of the conventional cell.", "The remaining notes are on the crystal's structure and ground state.", "The gap in r²SCAN is typically 20 to 30% too narrow, by our tests."], "caution": "Some of these results are doubtful; see the notes after them.", "structure": {"cell": {"a": 5.281, "c": 19.035}, "sites": [["Sr", "3a", 0, 0, 0], ["Ca", "6c", 0, 0, 0.2051], ["P", "6c", 0, 0, 0.408], ["O", "6c", 0, 0, 0.3272], ["O", "18h", 0.1587, 0.8413, 0.5643]], "relaxed_in": "r²SCAN", "starting_structure": "a calculated one, made by putting other elements into a structure from the Materials Project or the Crystallography Open Database and relaxing it with the learned potential PET-OMat"}, "values": {"has_imaginary_modes": true, "most_imaginary_frequency_cm-1": -113, "most_imaginary_at": "q = (0, 0, 3/2)", "highest_frequency_cm-1": 1149, "optical_frequencies_at_gamma_cm-1": [-110, 88, 88, 94, 112, 112, 147, 147, 185, 185, 198, 225, 242, 242, 244, 256, 256, 273, 414, 414, 463, 463, 551, 551, 559, 563, 563, 636, 959, 960, 1006, 1006, 1015, 1015, 1049, 1061], "highest_longitudinal_frequency_at_gamma_cm-1": 1149, "frequencies_at_zone_boundary_cm-1": {"q = (0, 0, 3/2)": [-113, 45, 45, 80, 80, 92, 92, 96, 158, 158, 158, 163, 163, 196, 210, 236, 236, 266, 266, 283, 312, 418, 418, 464, 464, 549, 549, 565, 565, 621, 626, 957, 960, 1003, 1003, 1018, 1018, 1065, 1149], "q = (1/2, 0, 1/2)": [22, 67, 97, 102, 111, 119, 146, 147, 154, 163, 191, 192, 195, 202, 245, 253, 255, 261, 263, 269, 298, 406, 409, 457, 489, 546, 560, 563, 572, 580, 620, 947, 951, 1002, 1019, 1030, 1033, 1065, 1115], "q = (0, 1/2, 1)": [46, 60, 88, 105, 108, 116, 120, 144, 164, 178, 178, 187, 210, 234, 234, 238, 246, 263, 266, 266, 300, 404, 442, 458, 464, 543, 554, 565, 578, 580, 619, 948, 949, 1003, 1018, 1026, 1059, 1067, 1102]}, "dispersion_cm-1": {"(ζ, 0, 0)": {"ζ = 0": [-110, 0, 0, 0, 88, 88, 94, 112, 147, 147, 185, 185, 198, 225, 230, 242, 244, 256, 256, 273, 300, 414, 414, 463, 466, 551, 559, 563, 563, 569, 636, 959, 960, 1006, 1006, 1015, 1049, 1061, 1111], "ζ = 3/4*": [-62, 69, 80, 85, 97, 104, 124, 127, 150, 173, 180, 181, 185, 201, 232, 235, 243, 248, 268, 278, 303, 413, 420, 461, 472, 548, 550, 564, 567, 597, 624, 951, 954, 1003, 1019, 1023, 1042, 1055, 1124], "ζ = 1*": [-112, 41, 41, 78, 78, 96, 99, 99, 124, 155, 155, 168, 168, 195, 228, 237, 237, 264, 264, 272, 326, 417, 417, 463, 463, 549, 549, 564, 564, 613, 632, 957, 961, 1004, 1004, 1018, 1018, 1064, 1149], "ζ = 3/2": [46, 60, 88, 105, 108, 116, 120, 144, 164, 178, 178, 187, 210, 234, 234, 238, 246, 263, 266, 266, 300, 404, 442, 458, 464, 543, 554, 565, 578, 580, 619, 948, 949, 1003, 1018, 1026, 1059, 1067, 1102]}, "(ζ, ζ, 0)": {"ζ = 0": [-110, 0, 0, 0, 88, 88, 94, 112, 147, 147, 185, 185, 198, 225, 230, 242, 244, 256, 256, 273, 300, 414, 414, 463, 466, 551, 559, 563, 563, 569, 636, 959, 960, 1006, 1006, 1015, 1049, 1061, 1111], "ζ = 1/3*": [36, 88, 95, 122, 127, 130, 143, 154, 165, 166, 184, 193, 198, 206, 236, 237, 247, 264, 267, 282, 288, 406, 421, 461, 477, 543, 557, 571, 573, 578, 617, 946, 949, 1008, 1011, 1040, 1054, 1072, 1090], "ζ = 1/2": [46, 60, 88, 105, 108, 116, 120, 144, 164, 178, 178, 187, 210, 234, 234, 238, 246, 263, 266, 266, 300, 404, 442, 458, 464, 543, 554, 565, 578, 580, 619, 948, 949, 1003, 1018, 1026, 1059, 1067, 1102]}, "(0, 0, ζ)": {"ζ = 0": [-110, 0, 0, 0, 88, 88, 94, 112, 112, 147, 147, 185, 185, 198, 227, 242, 242, 256, 256, 273, 351, 414, 414, 463, 463, 551, 551, 563, 563, 600, 636, 960, 960, 1006, 1006, 1015, 1015, 1061, 1149], "ζ = 3/4*": [-111, 34, 34, 81, 81, 95, 96, 103, 103, 153, 153, 174, 174, 195, 234, 238, 238, 262, 262, 268, 335, 416, 416, 463, 463, 550, 550, 564, 564, 608, 634, 957, 961, 1004, 1004, 1017, 1017, 1063, 1149], "ζ = 3/2": [-113, 45, 45, 80, 80, 92, 92, 96, 158, 158, 158, 163, 163, 196, 210, 236, 236, 266, 266, 283, 312, 418, 418, 464, 464, 549, 549, 565, 565, 621, 626, 957, 960, 1003, 1003, 1018, 1018, 1065, 1149]}}, "density_of_states": {"bin_width_cm-1": 100, "percent_of_modes": [9, 22, 21, 0, 10, 13, 3, 0, 0, 5, 13, 2], "percent_imaginary": 1.0}, "mean_frequency_cm-1": null, "zero_point_energy_meV_per_atom": null, "vibrational_entropy_J_per_K_mol_atoms": null, "isochoric_heat_capacity_J_per_K_mol_atoms": null}, "ground_state": {"method": "r²SCAN", "program": "our DFT code", "energy_above_hull_meV_per_atom": 21, "magnetic_order": "none"}, "notes_on_the_results": {"notes": ["There are imaginary modes at 2 of the 4 wavevectors that were calculated. The lowest calculated mode is 113i cm⁻¹ at q = (0, 0, 3/2). It has 100% of its kinetic energy on O, and moves the atoms mostly perpendicular to c. O moves furthest. So the crystal would distort at 0 K, unless zero-point motion prevents it. Heat can make such a structure stable, which harmonic phonons can't show.", "The sums over the modes don't count as values, since they need every mode to be real. With every imaginary mode, which is 1.0% of all, taken as a real one of the same size, the sums over the zone give a mean frequency of 438 cm⁻¹, a zero-point energy of 81.4 meV per atom, and at 298 K an entropy of 19.9 and a heat capacity of 17.3 J/(K·mol of atoms). The lowest gap in the spectrum runs from 351 to 404 cm⁻¹."]}, "run_times": {"this_property": ["Our DFT code, r²SCAN single point, 13 runs (13 atoms, 128 k-points): 10 to 25 s each on 4 vCPUs (AMD EPYC), summing to 4.8 min.", "Our DFT code, r²SCAN single point, 32 runs (26 atoms, 64 k-points): 11 to 16 s each on 16 vCPUs (AMD EPYC), summing to 7.1 min.", "Our DFT code, r²SCAN DFPT permittivity and Born charges with their ground state (13 atoms, 108 k-points, further k-points of its own for the field's response): 11 s on 16 vCPUs (AMD EPYC).", "phonopy, phonon spectrum and thermal properties from given force constants (13 atoms): 5 s on 4 vCPUs (AMD EPYC).", "phonopy, phonon density of states from given force constants (13 atoms): 3 s on 4 vCPUs (AMD EPYC).", "phonopy, phonon dispersion from given force constants (13 atoms): 2 s on 4 vCPUs (AMD EPYC).", "Together these used 2.3 vCPU-hours."]}}